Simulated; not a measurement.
{"formula": "C4H8Cl2NpO3", "space_group": "C2/c", "property": "magnetic ground state among collinear orders", "method": {"name": "r²SCAN+rVV10", "program": "dft", "known_error": "On compounds of Ce, Yb and the actinides in our tests, it told rightly whether a magnet has a net moment or is an antiferromagnet in 29 of 41, and gave moments to 30 of 43 that have no magnetic order."}, "notes": ["The moments are spins alone, and a site's is that within a sphere whose radius is about 0.4 of its atom's shortest bond.", "A label such as O2 counts that element's sites, in the structure's order.", "The values with spin–orbit coupling rest on a further run, with no atom moved and the spins started along c. All the others leave it out.", "A partly filled 5f shell has several states in r²SCAN, and a calculation can end in one that is up to 0.1 eV per atom above the lowest, with another gap and another ranking of the magnetic orders.", "The moments on neptunium are the spins alone, without the orbital moment, which opposes the spin and is usually as large or larger. The real moments on neptunium, and their order, may be quite different, or they may vanish.", "r²SCAN puts the filled 5f levels of neptunium too high and the empty ones too low, so the real gap may be much wider than r²SCAN's.", "With spin–orbit coupling a gap in r²SCAN+rVV10 is usually too narrow, so it needn't be nearer the real one than the gap without."], "caution": "Some of these results are doubtful; see the notes after them.", "values": {"magnetic_order": "antiferromagnetic", "kind_of_order_is_decided_in_this_method": false, "net_moment_μB_per_formula_unit": 0.0, "site_moments_μB": {"Np": [0.79, -0.79], "O2": [0.04, -0.04]}, "with_spin_orbit": {"sizes_of_spin_moments_μB": {"Np": 0.71}}, "without_it_on_the_same_k_points": {"sizes_of_spin_moments_μB": {"Np": 0.79}}, "list_of_orders": [{"order": "spins opposed in all of the Np–Np pairs at 4.49 Å and none at 6.69 Å", "energy_meV_per_magnetic_atom": -0.2}, {"order": "spins opposed in all of the Np–Np pairs at 4.49 Å and half at 6.69 Å", "energy_meV_per_magnetic_atom": -0.2}, {"order": "the ground state's order (spins opposed in all of the Np–Np pairs at 4.49 Å and all at 6.69 Å)", "energy_meV_per_magnetic_atom": -0.2}, {"order": "spins opposed in half of the Np–Np pairs at 4.49 Å and half at 6.69 Å", "energy_meV_per_magnetic_atom": 0.0}, {"order": "parallel spins", "energy_meV_per_magnetic_atom": 0}]}, "structure": {"cell": {"a": 10.532, "b": 9.938, "c": 8.681, "beta": 110.82}, "sites": [["Np", "4e", 0, 0.0586, 0.25], ["H", "8f", 0.0752, 0.4676, 0.9368], ["H", "8f", 0.1358, 0.4033, 0.786], ["H", "8f", 0.1582, 0.3712, 0.1881], ["H", "8f", 0.1972, 0.3375, 0.4016], ["C", "8f", 0.0731, 0.4812, 0.8112], ["C", "8f", 0.1217, 0.379, 0.2909], ["O", "4e", 0, 0.2946, 0.25], ["O", "8f", 0.1772, 0.0614, 0.3275], ["Cl", "8f", 0, 0.158, 0.5549]], "relaxed_in": "r²SCAN+rVV10", "starting_structure": "a measured one from the Crystallography Open Database"}, "ground_state": {"method": "r²SCAN+rVV10", "program": "dft", "energy_above_hull_meV_per_atom": 171}, "notes_on_the_results": {"notes": ["By their coarse meshes of k-points, the list's energies can be several meV off.", "The lowest orders that were compared lie within 1 meV per magnetic atom of each other, so in this method the crystal would order only below about 10 K, if at all, unless other pairs of spins couple more strongly.", "Its volume ends 6% smaller than in the measured structure from which it began. The calculation leaves out thermal and zero-point expansion.", "The magnetic order is undecided, since the lowest states are too close to rank with confidence. One of them has a net moment of 1.0 μB per formula unit, and the values are for another. Spins are opposed in all of the Np–Np pairs at 4.49 Å. The spins form alternating (001) layers, 4.1 Å apart.", "This is the lowest state found from 11 collinear starts. The list's distances and energies, per Np, are from rougher runs with fewer k-points, on the structure relaxed from parallel spins. With the full k-points, and relaxed only where that promised a gain, this state lies 0.2 meV per Np below parallel spins. Relaxing this order promised next to no gain, so its structure is the one to which the parallel start relaxed. The gap depends on the order: in r²SCAN+rVV10 and on the same k-points, another state, with a net moment of 1.0 μB per formula unit, has a gap that is 0.15 eV narrower. The list leaves out further states, from 0.0 up."]}}